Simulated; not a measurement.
{"formula": "CuHgF4", "space_group": "I4/mcm", "property": "electric field gradients and quadrupole couplings", "method": {"name": "r²SCAN+U (U = 3 eV on Cu)", "program": "dft", "known_error": "These runs use the DFT code's usual PAW data, as the ground state did."}, "notes": ["The gradients are for atoms at rest. Vzz is the tensor's principal value of largest size. A coupling is the size of eQVzz/h, for the isotope's tabulated quadrupole moment Q (Stone, IAEA, INDC(NDS)-0833, 2021).", "Spin–orbit coupling is left out, which can move the gradients at and beside Hg. In our tests it moved some heavy elements' by next to nothing, and Bi's in Bi₂Se₃ by over half.", "We haven't compared a gradient at Hg with measurement, so the known error doesn't cover it.", "The gradients are those of the magnetic state, whose order, uneven filling of the orbitals or slight distortion can give a site a gradient or an asymmetry that the structure's symmetry forbids. Where it makes a site's atoms differ, the largest is given. An NQR line leaves out the hyperfine field of that order, which would split it.", "The remaining notes are on the crystal's structure and ground state.", "In our tests on five chlorides and bromides, the gap in r²SCAN with a U was up to 1.5 eV too narrow. We have tested no fluoride, whose gap may be several eV too narrow.", "With spin–orbit coupling a gap in r²SCAN+U is usually too narrow, so it needn't be nearer the real one than the gap without.", "r²SCAN+U can choose the wrong magnetic order, or give one to a crystal that really has none."], "caution": "Some of these results are doubtful; see the notes after them.", "values": {"sites": {"Cu": {"Vzz_1e21_V_per_m2": -16.6, "asymmetry": 0.06, "isotope": "63Cu", "quadrupole_coupling_size_MHz": 88.1, "highest_NQR_line_MHz": 44.1}, "Hg": {"Vzz_1e21_V_per_m2": 3.84, "asymmetry": 0.0, "Vzz_axis": "along c", "isotope": "201Hg", "quadrupole_coupling_size_MHz": 35.9, "highest_NQR_line_MHz": 18.0}, "F": {"Vzz_1e21_V_per_m2": -7.99, "asymmetry": 0.87}}}, "structure": {"cell": {"a": 5.432, "c": 10.458}, "sites": [["Cu", "4d", 0, 0.5, 0], ["Hg", "4a", 0, 0, 0.25], ["F", "16l", 0.1795, 0.6795, 0.1249]], "relaxed_in": "r²SCAN+U (U = 3 eV on Cu)", "starting_structure": "a calculated one, made by putting other elements into a structure from the Materials Project or the Crystallography Open Database and relaxing it with the learned potential PET-OMat"}, "ground_state": {"method": "r²SCAN+U", "program": "dft", "energy_above_hull_meV_per_atom": 0, "magnetic_order": "antiferromagnetic"}, "notes_on_the_results": {"notes": ["Where the asymmetry is near 1, Vzz's sign and axis say little.", "The remaining notes are on the crystal's structure and ground state.", "The electrons with a U may settle in several states, and this is the lowest that a search found in this cell.", "The ground state's band edges weren't searched for again with spin–orbit coupling, so its gap with that may be too wide."]}, "run_times": {"this_property": ["r²SCAN+U single point with electric field gradients (24 atoms, 128 k-points, spin-polarised): 79 s on 4 vCPUs (Intel Xeon)."]}}